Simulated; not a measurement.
{"material": "Ia-3 La₂O₃(110) on Fm-3m Pt(110)", "what": "A dielectric film's permittivity, and the inverse capacitance of its ideal interface, calculated in r²SCAN+rVV10", "check_against_measurements": "The interface capacitance from this method failed its check against measurements, so it is only an ideal, abrupt interface's and shouldn't be taken for a real device's. On six measured capacitors it did worse than guessing, being about 60 m²/F too low for two of amorphous Al₂O₃, for which sapphire stood in, and from 7 too low to 9 too high for the others. The permittivities were far better than guessing, but also missed the bars that were set beforehand: the static one through a few crystals with soft modes, and the electronic one narrowly.", "cell": {"method": "Both lattices are from r²SCAN+rVV10 in VASP, and the electrode is strained to fit the film. This is the pair's smallest fit, whose faces needn't be those that would grow. The learned potential PET-MAD, with D3's dispersion, relaxed 32 placings and chose the endings and how the two lie. r²SCAN+rVV10 in our DFT code then relaxed the stack to 0.01 eV/Å, within any symmetry that it nearly had, and with the electrode's last 3 Å held where that potential left it. The DFT runs have no spin. It wasn't searched for unstable modes, and nothing tests whether the two would react.", "film": {"bulk_lattice_lengths_A": [11.335, 11.335, 11.335], "atoms": 140, "thickness_between_outer_atoms_A": 26.3, "plane_at_the_interface_before_relaxing": "4 La and 6 O"}, "electrode": {"bulk_lattice_lengths_A": [3.935, 3.935, 3.935], "atoms": 56, "thickness_between_outer_atoms_A": 8.0, "plane_at_the_interface_before_relaxing": "8 Pt", "strain_in_the_plane": "+1.8% and +1.8%"}, "shortest_distance_across": "2.07 Å, from the electrode's Pt to the film's O"}, "definitions": "The permittivity is along the film's normal. For a film of thickness t, 1/C per area is t/(ε ε₀) plus this one interface's inverse capacitance, and a capacitor's other interface adds its own. t counts from where the film would begin if all its atoms had the density of its middle, and each Å by which that plane is moved into the film adds 11.29/ε m²/F. A negative value only means that the film acts thinner than t. The added oxide thickness is the same quantity in Å of SiO₂. The electrode's imperfect screening is included. A small part of that, the Fermi level's rise within its bands, was worked out from its levels outside the program. Here t counts from 1.00 Å above the electrode's highest atom. Our DFT code's own output counts t from the input's dielectric_boundary, midway between the two sides, and lacks that small part, so it prints another value.", "with_relaxed_ions": {"method": "r²SCAN+rVV10, on 3×3 k-points with 0.15 eV of Gaussian smearing. A charged sheet over the film draws in 3×10¹² electrons per cm², and the values come from a straight line through the potential's change in the film. The ions relax in its field, at 0 K, with the film free along its normal and in shear but clamped in its plane. Constant forces cancel those that the first relaxation left.", "program": "Our DFT code (PAW, 500 eV)", "known_error": "The permittivity was a median of 4% from measurements at room temperature, on 39 crystals, but four of the five measured above 30 came out 18 to 110% too high. The inverse capacitance failed its check, and in trials on about 40 stacks a thicker film, a tighter relaxation or an electrode's finer k-mesh moved it by up to 0.8 m²/F, but for one that then fell into another structure.", "errors_from_the_lines_bend_and_any_leak_alone": {"permittivity": 0.04, "inverse_capacitance_m2_per_F": 0.02}, "static_permittivity": 16.7, "inverse_interface_capacitance_m2_per_F": 0.8, "added_oxide_thickness_A": 0.3}, "with_frozen_ions": {"method": "r²SCAN+rVV10, on 3×3 k-points with 0.15 eV of Gaussian smearing. A charged sheet over the film draws in 3×10¹² electrons per cm², and the values come from a straight line through the potential's change in the film. The ions are frozen.", "program": "Our DFT code (PAW, 500 eV)", "known_error": "The permittivity was 5% too high on average, against 36 measured crystals. This inverse capacitance wasn't compared with measurements. A k-mesh twice as fine moved it by up to 0.3 m²/F on ten electrodes. VASP repeated it within 0.5 on five of the six stacks that had a value in both codes.", "errors_from_the_lines_bend_and_any_leak_alone": {"permittivity": 0.003, "inverse_capacitance_m2_per_F": 0.03}, "electronic_permittivity": 4.03, "inverse_interface_capacitance_m2_per_F": -0.7, "added_oxide_thickness_A": -0.2}, "bulk_crystal": {"method": "The dielectric response of the film's bulk crystal in r²SCAN+rVV10, along the film's normal, at 0 K and in a fixed cell", "program": "our DFT code", "known_error": "Against measurements, the electronic value was 5% too high on average (41 crystals). The static one was a median of 5% off (43), but up to 60% too high where a mode is soft, and over three times too high in rutile.", "pressure_at_this_lattice_GPa": 0.3, "static_permittivity": 16.6, "electronic_permittivity": 4.03}, "structure": {"about": "As relaxed above. The first 140 atoms are the film's.", "cell_in_the_plane_A": [[9.816, 0.0], [-3.272, 9.255]], "symbols": "O La O O La La O O La O La O O O La La O O O La O La O O La La O O La O La O O O La La O O O La O La O O La La O O La O La O O O La La O O O La O La O O La La O O La O La O O O La La O O O La O La O O La La O O La O La O O O La La O O O La O La O O La La O O La O La O O O La La O O O La O La O O La La O O La O La O O O La La O O O La Pt Pt Pt Pt Pt Pt Pt Pt Pt Pt Pt Pt Pt Pt Pt Pt Pt Pt Pt Pt Pt Pt Pt Pt Pt Pt Pt Pt Pt Pt Pt Pt Pt Pt Pt Pt Pt Pt Pt Pt Pt Pt Pt Pt Pt Pt Pt Pt Pt Pt Pt Pt Pt Pt Pt Pt", "positions_A": "4.19 9.19 42.24; 8.00 4.91 42.15; -2.42 7.15 42.18; 3.86 1.78 41.99; 4.97 7.04 41.95; 1.69 2.38 41.94; -0.62 2.89 41.88; 2.65 6.79 41.67; 1.94 9.12 41.78; 5.87 4.71 41.60; 8.40 1.14 40.44; 2.39 3.73 40.26; -0.89 5.58 40.19; 1.07 1.04 40.21; -1.76 7.90 40.06; 4.76 3.21 40.15; 0.62 8.25 39.95; 5.56 8.00 39.92; 6.02 1.17 39.96; 1.51 5.97 39.83; 5.78 4.57 38.35; 1.47 2.48 38.26; 8.80 2.29 38.29; 2.76 7.10 38.12; 4.95 0.03 38.04; 8.19 4.65 38.05; 3.85 2.21 38.00; -2.20 7.01 37.84; 5.13 6.84 37.83; 0.82 4.70 37.75; 5.11 3.37 36.30; 0.58 8.12 36.21; 1.07 1.35 36.20; 6.02 1.05 36.11; 8.39 1.44 36.07; 1.85 6.08 36.04; 5.53 8.33 35.98; 7.47 3.76 35.91; 4.20 5.56 35.89; -1.79 8.25 35.81; 0.92 4.64 34.34; 4.75 0.16 34.27; 4.08 2.57 34.26; 7.36 6.67 34.13; 1.66 2.34 34.04; 4.94 6.97 34.04; 2.51 7.26 33.95; 9.05 2.11 33.84; -1.43 4.52 33.81; 2.40 0.03 33.74; 1.85 5.68 32.26; 5.68 8.38 32.19; 5.67 0.92 32.18; 4.34 5.60 32.10; 4.75 3.23 32.04; -1.80 7.86 32.03; 7.12 3.64 31.97; 2.25 3.33 31.89; -0.53 5.82 31.88; 8.02 1.31 31.81; -0.76 9.21 30.33; 4.75 7.10 30.26; 2.25 6.92 30.24; -0.53 2.47 30.12; -1.61 4.65 30.03; 4.93 0.03 30.03; 7.12 6.83 29.94; 4.34 2.38 29.82; 1.85 2.21 29.80; 7.35 0.09 29.73; -1.43 7.99 28.25; 7.12 3.48 28.18; 4.34 5.97 28.16; -0.53 5.67 28.09; 1.85 6.08 28.02; 8.39 1.44 28.02; 2.26 3.70 27.95; 0.92 8.39 27.87; 0.92 0.93 27.86; 4.75 3.63 27.79; 4.19 9.27 26.32; 8.02 4.78 26.25; -2.46 7.19 26.23; 4.08 2.04 26.10; 4.93 6.96 26.01; 1.66 2.34 26.02; -0.76 2.63 25.93; 2.51 6.74 25.80; 1.84 9.14 25.78; 5.68 4.66 25.71; 8.39 1.04 24.24; 2.40 3.75 24.17; -0.87 5.54 24.15; 1.07 0.97 24.09; -1.80 7.86 24.01; 4.75 3.23 24.01; 0.57 8.26 23.93; 5.52 7.96 23.86; 6.02 1.19 23.84; 1.48 5.94 23.77; 5.78 4.58 22.30; 1.48 2.47 22.24; 8.80 2.30 22.23; 2.75 7.10 22.08; 4.93 0.02 21.98; -1.61 4.65 22.01; 3.85 2.20 21.91; -2.21 7.01 21.79; 5.12 6.83 21.75; 0.81 4.72 21.69; 5.13 3.35 20.22; 0.58 8.11 20.12; 1.07 1.33 20.16; 6.02 1.02 20.05; 8.39 1.43 20.03; 1.85 6.07 19.98; 5.52 8.32 19.90; 7.47 3.76 19.87; 4.20 5.54 19.82; -1.81 8.26 19.78; 0.93 4.68 18.25; 4.75 0.13 18.18; 4.10 2.54 18.22; 7.35 6.72 18.06; 1.67 2.36 18.01; 4.92 6.92 17.93; 2.52 7.26 17.89; 9.08 2.10 17.84; -1.43 4.53 17.76; 2.40 0.05 17.68; 1.81 5.72 16.17; 5.69 8.33 16.14; 5.75 0.94 16.13; 4.27 5.54 16.11; 4.74 3.20 16.00; -1.78 7.93 16.05; 7.13 3.54 16.07; 2.27 3.38 15.99; -0.57 5.91 16.01; 8.06 1.26 15.91; 0.74 7.99 6.00; 3.19 7.99 7.08; 5.64 1.05 8.62; 3.20 7.98 9.94; 5.64 1.05 11.35; 3.23 8.00 12.73; 5.62 1.01 13.96; 5.65 7.99 6.00; -1.72 7.99 7.08; 0.73 1.05 8.62; -1.73 7.98 9.92; 0.72 1.06 11.23; -1.68 8.06 12.73; 0.74 1.12 13.88; -0.90 5.67 6.00; 1.56 5.67 7.08; 0.73 7.99 8.62; 1.57 5.66 9.93; 0.74 7.98 11.24; 1.64 5.71 12.73; 0.80 8.03 13.88; 2.37 3.36 6.00; 4.83 3.36 7.08; 4.01 5.68 8.62; 4.82 3.37 9.92; 4.05 5.69 11.36; 4.84 3.37 12.72; 4.14 5.72 13.98; 4.01 5.67 6.00; 6.46 5.67 7.08; 5.64 7.99 8.62; 6.46 5.68 9.93; 5.65 8.03 11.36; 6.54 5.78 12.73; 5.67 8.09 13.97; 7.28 3.36 6.00; -0.08 3.36 7.08; -0.90 5.68 8.62; -0.09 3.38 9.92; -0.88 5.70 11.34; -0.08 3.40 12.71; -0.80 5.75 13.93; 0.74 1.05 6.00; 3.19 1.05 7.08; 2.37 3.36 8.62; 3.19 1.06 9.93; 2.38 3.37 11.34; 3.18 1.06 12.72; 2.35 3.36 13.92; 5.65 1.05 6.00; 8.10 1.05 7.08; 7.28 3.36 8.62; 8.07 1.05 9.92; 7.27 3.40 11.34; 8.09 1.13 12.71; 7.29 3.49 13.93"}, "run_times": ["structure search with the learned potential PET-MAD and D3 (196 atoms): 320 s on 16 vCPUs (Intel Xeon).", "r²SCAN+rVV10 relaxation of the stack in our DFT code (196 atoms): 844 s on 32 vCPUs (AMD EPYC).", "r²SCAN+rVV10 gating of the stack with frozen ions in our DFT code (196 atoms): 1,431 s on 32 vCPUs (AMD EPYC).", "r²SCAN+rVV10 gating of the stack with relaxed ions in our DFT code (196 atoms): 4,125 s on 60 vCPUs (Intel Xeon).", "r²SCAN+rVV10 dielectric response of the bulk crystal in our DFT code (40 atoms): 202 s on 32 vCPUs (AMD EPYC)."]}